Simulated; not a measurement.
{"formula": "YSbBr6", "space_group": "C2", "property": "spin–orbit splittings at the band edges", "method": {"name": "r²SCAN with spin–orbit coupling", "program": "dft", "known_error": "In our tests on 11 semiconductors with no atom heavier than tellurium, r²SCAN's split-off energies were typically 5% under the measured ones (in Carrier and Wei, arXiv:cond-mat/0403409), while its gaps are usually too narrow, and its spin splittings have had only one test against measurement (Sakano et al., arXiv:1205.3005)."}, "notes": ["The bands, and so the gap, were made self-consistent with spin–orbit coupling, with no atom moved.", "Coordinates of k are in the reciprocal axes of the conventional cell.", "The remaining notes are on the crystal's structure and ground state.", "The gap of a halide in r²SCAN+rVV10 is typically 25 to 35% too narrow, by our tests.", "With spin–orbit coupling a gap in r²SCAN+rVV10 is usually too narrow, so it needn't be nearer the real one than the gap without."], "values": {"r²SCAN_gap_without_the_coupling_eV": 3.3, "r²SCAN_gap_with_the_coupling_eV": 3.04, "valence_top_at": "near k = (0.24, 0.03, 0.26)", "conduction_bottom_at": "near k = (0.22, 1, −0.17)", "valence_spin_splitting_meV": 54, "conduction_spin_splitting_meV": 120}, "structure": {"cell": {"a": 7.051, "b": 12.199, "c": 6.752, "beta": 110.18}, "sites": [["Y", "2a", 0, 0, 0], ["Sb", "2a", 0, 0.3328, 0], ["Br", "4c", 0.236, 0.1654, 0.2552], ["Br", "4c", 0.2452, 0.995, 0.7507], ["Br", "4c", 0.2468, 0.3388, 0.7505]], "relaxed_in": "r²SCAN+rVV10", "starting_structure": "a calculated one from the Open Quantum Materials Database"}, "ground_state": {"method": "r²SCAN+rVV10", "program": "dft", "energy_above_hull_meV_per_atom": 9, "magnetic_order": "none"}, "notes_on_the_results": {"notes": ["Without the coupling, the conduction edge at the zone-boundary point k = (0.5, 0.5, −0.5) has three levels within 391 meV. With it, the second pair of levels there lies 471 meV higher than the first, and the third 635 meV higher. The closest fit to one threefold level has a split-off energy of 451 meV. That doesn't count as a value, since levels so far apart may be unrelated, and fit by chance.", "Without the coupling, the valence edge isn't a threefold level that lies clear of the other bands, so it gets no split-off energy.", "Spins at the valence edge: the band's two branches lie 54 meV apart. The edge is a valley away from the k-points at which time reversal makes them meet, so it has no linear coefficient. Of such points the band comes nearest to the edge at the zone-boundary point k = (0, 0, 0.5), 99 meV lower, near which its branches part by 2αk, with α of 0.19 eV Å roughly across [1 0 1] and next to nothing along it.", "Spins at the conduction edge: the band's two branches lie 118 meV apart, with their spins roughly along [1 0 3]. The edge is a valley away from the k-points at which time reversal makes them meet, so it has no linear coefficient. Of such points the band comes nearest to the edge at the zone-boundary point k = (0, 1, 0), 43 meV higher, near which its branches part by 2αk, with α of 0.40 eV Å roughly along [3 0 −1], 0.10 along [0 1 0], and next to nothing at right angles to both."]}, "run_times": {"this_property": ["r²SCAN single point, 2 runs (8 atoms): 11 s (36 k-points) and 16 s (135 k-points) on 4 vCPUs (AMD EPYC).", "r²SCAN single point with band energies, 3 runs (8 atoms, 36 k-points): from 17 s (bands at 42 k-points) to 21 s (bands at 97 k-points) on 4 vCPUs (AMD EPYC), summing to 56 s.", "r²SCAN+SOC single point with band energies (8 atoms, 36 k-points, with a search for the band edges over many further k-points): 29 s on 16 vCPUs (AMD EPYC).", "Together these used 13 vCPU-minutes."]}}